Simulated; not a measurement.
{"material": "amorphous Si₃₈B₃₄Al₂₈ oxide", "family": "silicate glasses and oxynitrides", "design": {"base": "Si", "second": "Al", "second_percent": 28, "third": "B", "third_percent": 34, "fourth": null, "fourth_percent": 0, "nitrogen": 0}, "nominal_atomic_percent": {"Al": 10.41, "B": 12.64, "O": 62.83, "Si": 14.13}, "method": "One cell of this glass, which learned potentials quenched from the melt and DFT then relaxed. One cell's values scatter about the glass's. Springs kept the hot anions from pairing. So fast a quench leaves more disorder than a real glass has, and the composition may really crystallise or unmix. VASP then calculated the cells in r²SCAN+rVV10 at one k-point, without spin. A learned potential proposes how the ions follow a strain or a field, and directions in which it slides are pinned. That can leave one cell's modulus a fifth too high. The moduli are Voigt's averages, an upper bound. Neighbours are counted within 1.32 times the cation's usual distance to its three nearest anions, and their means are over the cations. The mean bond length averages each kind of bond's median. The formation energy is from the elements' crystals and molecules, with no correction. The electrons' responses are plain r²SCAN's. The spectrum is of independent electrons on a finer mesh, with the empty bands raised by HSE06's shift. Tauc's line is fitted where α is 30,000 to 200,000 per cm, and no gap is given where it ends well below the cells' lowest transitions. The index is at 633 nm, from ε∞ in a finite field, with that spectrum's dispersion.", "check_against_measurements": {"summary": "Against measurements on dense films and bulk glasses of oxides and oxynitrides, this method's mean error, and its root-mean-square error in a change, were: density 1% low and 5% (45 cases); Young's modulus 18% low and 21% (29 cases); index 1% high and 3% (34 cases); dielectric constant κ 3% low and 37% (76 cases); Tauc gap 13% low and 23% (31 cases, and 1 with no value). Over amorphous materials of all sorts, they were 1% high and 2% for 50 bond lengths, and 1% high and 13% for 53 coordination numbers. No formation energy or thermal conductivity was compared.", "properties": {"density": {"bar": "met", "least_change_taken_as_resolved": "12%"}, "Young's modulus": {"bar": "missed, with an error in a change of 21% (23% among films), against a bar of 11% and 64% for predicting no change", "least_change_taken_as_resolved": "26%"}, "refractive index": {"bar": "missed, with an error in a change of 4.1% among films, against a bar of 3.5% and 19% for predicting no change", "least_change_taken_as_resolved": "7%"}, "dielectric constant κ": {"bar": "missed, with an error in a change of 37% (45% among films), against a bar of 15% and 90% for predicting no change", "least_change_taken_as_resolved": "57%"}, "Tauc gap": {"bar": "missed, with an error in a change of 23%, against a bar of 9% and 39% for predicting no change", "least_change_taken_as_resolved": "26%"}, "mean bond length": {"bar": "missed, with an error in a change of 2.7% among films, against a bar of 2% and 22% for predicting no change", "least_change_taken_as_resolved": "4%"}, "mean coordination number": {"bar": "missed, with an error in a change of 13% (15% among films), against a bar of 10% and 69% for predicting no change", "least_change_taken_as_resolved": "17%"}}}, "atoms_in_the_cell": {"Al": 10, "B": 14, "O": 64, "Si": 14}, "density_g_per_cm3": 2.305, "youngs_modulus_gpa": 61.964, "mean_coordination": 3.658, "mean_bond_length_angstrom": 1.584, "formation_energy_ev_per_atom": -2.831, "bulk_modulus_gpa": 37.499, "shear_modulus_gpa": 25.3, "failures": [], "structure_from_the_learned_potential": {"cubic_cell_side_angstrom": 11.001, "positions_angstrom": {"Al": [[4.416, 4.924, 7.555], [2.08, 9.049, 9.678], [8.263, 8.473, 5.326], [3.334, 9.347, 1.009], [0.181, 8.188, 5.083], [0.045, 4.758, 4.541], [3.941, 4.312, 4.388], [6.845, 2.046, 10.053], [8.551, 0.431, 1.267], [5.404, 9.72, 5.265]], "B": [[7.394, 10.079, 3.301], [6.177, 4.514, 5.947], [0.182, 5.528, 9.723], [9.055, 2.726, 0.898], [10.389, 2.197, 5.217], [1.248, 1.112, 6.388], [6.519, 4.165, 3.609], [3.945, 4.683, 0.626], [3.506, 6.895, 8.31], [1.072, 7.937, 1.216], [7.745, 6.843, 7.737], [7.25, 4.521, 8.418], [9.55, 6.893, 3.376], [8.138, 0.119, 8.114]], "O": [[2.479, 0.198, 4.675], [10.27, 6.076, 10.604], [8.68, 7.844, 3.734], [10.909, 8.626, 1.078], [9.69, 0.997, 5.275], [6.34, 4.358, 7.315], [7.323, 4.486, 2.545], [0.644, 2.184, 5.863], [2.774, 5.955, 7.485], [9.918, 1.757, 1.454], [7.506, 10.057, 7.509], [10.005, 3.331, 4.638], [7.902, 2.017, 0.551], [0.953, 4.452, 10.099], [4.861, 4.954, 5.79], [2.973, 8.065, 8.637], [0.772, 0.853, 2.938], [9.616, 6.208, 2.204], [3.372, 10.241, 10.443], [5.508, 1.062, 10.709], [8.025, 7.169, 6.446], [5.394, 8.871, 6.776], [0.396, 9.441, 9.569], [9.455, 0.24, 7.759], [9.413, 3.974, 0.738], [4.829, 8.687, 3.986], [0.698, 10.915, 6.653], [8.065, 5.596, 8.299], [2.958, 5.28, 1.34], [3.509, 3.754, 10.698], [1.421, 2.554, 0.855], [2.691, 10.245, 2.271], [0.878, 4.607, 3.009], [2.615, 1.324, 6.792], [8.142, 0.114, 2.896], [7.006, 4.217, 4.937], [10.519, 6.592, 4.364], [2.099, 8.24, 0.305], [4.67, 8.386, 1.285], [6.758, 9.343, 2.364], [0.789, 4.965, 6.1], [4.218, 0.758, 8.519], [9.808, 9.301, 5.785], [5.651, 9.707, 9.367], [3.914, 3.332, 7.874], [3.003, 5.672, 3.909], [7.114, 3.656, 9.425], [6.108, 6.736, 2.582], [4.919, 0.411, 5.424], [0.822, 9.324, 3.966], [0.994, 7.609, 6.46], [7.556, 0.983, 8.923], [1.342, 7.082, 2.222], [9.172, 10.329, 0.103], [5.275, 4.956, 0.708], [4.69, 6.317, 8.593], [7.105, 7.717, 8.562], [0.347, 6.112, 8.516], [5.242, 3.924, 3.329], [7.183, 9.784, 4.696], [3.449, 2.705, 4.804], [7.685, 5.973, 0.489], [0.627, 0.113, 0.433], [2.034, 2.157, 9.301]], "Si": [[10.699, 9.844, 10.968], [2.039, 5.648, 2.627], [6.334, 9.053, 8.061], [0.544, 1.355, 1.44], [1.67, 10.563, 3.441], [3.226, 1.976, 8.224], [6.523, 5.558, 1.556], [4.756, 10.96, 9.814], [9.237, 5.605, 0.76], [3.56, 1.211, 5.272], [5.543, 8.26, 2.608], [10.092, 10.833, 6.347], [1.963, 3.271, 10.504], [1.155, 6.149, 7.086]]}}, "structure_relaxed_by_dft": {"cubic_cell_side_angstrom": 10.982, "positions_angstrom": {"Al": [[4.414, 4.915, 7.562], [2.052, 9.035, 9.644], [8.257, 8.433, 5.328], [3.306, 9.302, 0.986], [0.18, 8.171, 5.077], [0.048, 4.743, 4.529], [3.921, 4.321, 4.389], [6.812, 2.045, 10.067], [8.541, 0.429, 1.271], [5.399, 9.677, 5.271]], "B": [[7.407, 10.036, 3.304], [6.171, 4.555, 5.945], [0.192, 5.53, 9.69], [9.023, 2.732, 0.904], [10.363, 2.19, 5.192], [1.254, 1.114, 6.366], [6.513, 4.21, 3.598], [3.939, 4.691, 0.614], [3.509, 6.884, 8.316], [1.037, 7.916, 1.203], [7.769, 6.82, 7.753], [7.244, 4.522, 8.435], [9.534, 6.874, 3.362], [8.119, 0.129, 8.128]], "O": [[2.49, 0.188, 4.65], [10.278, 6.078, 10.588], [8.665, 7.827, 3.726], [10.852, 8.607, 1.063], [9.671, 0.983, 5.28], [6.342, 4.409, 7.315], [7.317, 4.494, 2.517], [0.657, 2.177, 5.816], [2.779, 5.921, 7.491], [9.893, 1.763, 1.45], [7.474, 10.052, 7.519], [9.973, 3.328, 4.618], [7.863, 2.015, 0.583], [0.957, 4.443, 10.044], [4.839, 4.96, 5.794], [2.96, 8.051, 8.62], [0.774, 0.861, 2.932], [9.608, 6.189, 2.193], [3.338, 10.215, 10.415], [5.476, 1.051, 10.707], [8.031, 7.136, 6.452], [5.387, 8.822, 6.782], [0.369, 9.42, 9.532], [9.441, 0.236, 7.769], [9.381, 3.974, 0.71], [4.811, 8.667, 3.979], [0.706, 10.897, 6.647], [8.094, 5.577, 8.329], [2.958, 5.287, 1.339], [3.496, 3.755, 10.672], [1.415, 2.547, 0.836], [2.656, 10.191, 2.248], [0.886, 4.585, 3.0], [2.626, 1.324, 6.763], [8.219, 0.048, 2.907], [7.003, 4.288, 4.925], [10.504, 6.573, 4.359], [2.061, 8.214, 0.282], [4.652, 8.358, 1.266], [6.72, 9.356, 2.354], [0.793, 4.945, 6.086], [4.216, 0.732, 8.494], [9.796, 9.265, 5.796], [5.628, 9.665, 9.376], [3.945, 3.309, 7.869], [2.986, 5.69, 3.916], [7.07, 3.65, 9.429], [6.112, 6.737, 2.568], [4.927, 0.392, 5.417], [0.786, 9.319, 3.959], [1.039, 7.592, 6.423], [7.54, 0.995, 8.94], [1.321, 7.073, 2.215], [9.12, 10.317, 0.078], [5.269, 4.964, 0.685], [4.691, 6.301, 8.617], [7.118, 7.698, 8.571], [0.349, 6.124, 8.484], [5.23, 3.976, 3.328], [7.174, 9.732, 4.697], [3.469, 2.693, 4.776], [7.679, 5.99, 0.46], [0.598, 0.106, 0.431], [2.031, 2.14, 9.265]], "Si": [[10.646, 9.824, 10.927], [2.033, 5.648, 2.621], [6.324, 9.023, 8.069], [0.536, 1.354, 1.432], [1.658, 10.539, 3.428], [3.235, 1.959, 8.199], [6.517, 5.568, 1.526], [4.733, 10.926, 9.805], [9.227, 5.606, 0.744], [3.572, 1.198, 5.251], [5.522, 8.251, 2.594], [10.075, 10.801, 6.354], [1.955, 3.262, 10.464], [1.172, 6.135, 7.065]]}}, "run_times": ["melt and quench on the learned potential PET-MAD-S 1.6, 6 runs (97 to 102 atoms): 2,773 to 7,782 s each on 4 vCPUs (AMD EPYC, Intel Xeon).", "r²SCAN+rVV10 relaxation in VASP, 6 runs (97 to 102 atoms): 189 to 561 s each on 16 vCPUs (AMD EPYC, Intel Xeon).", "r²SCAN response to a field in VASP, 4 runs (97 to 102 atoms): 682 to 1,492 s each on 16 vCPUs (AMD EPYC, Intel Xeon).", "r²SCAN response to a field in VASP (again, by damped steps, as the Born charges had missed their sum rule), 3 runs (97 to 102 atoms): 1,455 to 2,037 s each on 16 vCPUs (AMD EPYC, Intel Xeon).", "r²SCAN+rVV10 force constants in VASP, 4 runs (97 to 102 atoms): 389 to 503 s each on 16 vCPUs (AMD EPYC, Intel Xeon).", "r²SCAN+rVV10 elastic constants in VASP, 6 runs (97 to 102 atoms): 783 to 1,058 s each on 16 vCPUs (AMD EPYC, Intel Xeon).", "HSE06 levels in VASP, 4 runs (97 to 102 atoms): 100 to 159 s each on 16 vCPUs (AMD EPYC, Intel Xeon).", "r²SCAN optical spectrum in VASP, 4 runs (97 to 102 atoms): 415 to 799 s each on 16 vCPUs (AMD EPYC, Intel Xeon)."]}